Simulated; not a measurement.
{"formula": "NiCo3Se4", "space_group": "P-43m", "property": "Bader charges", "method": {"name": "r²SCAN, with Bader's analysis of the density", "program": "our DFT code", "known_error": "In our tests on over 100 crystals, our DFT code's and VASP's mean charges of an element differed by 0.01 e in the median, and by about 0.3 e at most, in perchlorates, where our DFT code's match a calculation with all the electrons."}, "notes": ["A Bader charge is not an oxidation state: in a salt it's usually smaller, and in an alloy it also counts how the atoms share the space.", "Our own script averages the atoms' charges, and gives any maximum of the density on a bond between two like atoms of a non-metal or metalloid to those atoms.", "Electrons between the atoms, as in an electride, count as an atom's unless the density has a maximum there.", "The remaining notes are on the crystal's structure and ground state.", "Without a U, r²SCAN can turn an insulating sulfide or selenide with moments into a metal, as r²SCAN did GaV₄S₈ in our tests, though most such metals had no gap in HSE06 either.", "r²SCAN can give a metal moments that are too large, or that the real one lacks, and can choose the wrong order.", "r²SCAN puts the magnetic metals Cr, Fe and Co too low in energy beside many of their compounds, so this crystal's energy above the hull may be too high."], "caution": "The crystal's structure or ground state is in some doubt; see the notes after the results.", "structure": {"cell": {"a": 5.415}, "sites": [["Ni", "1a", 0, 0, 0], ["Co", "3d", 0.5, 0, 0], ["Se", "4e", 0.2546, 0.2546, 0.2546]], "relaxed_in": "r²SCAN", "starting_structure": "a calculated one from the Alexandria database"}, "values": {"mean_charges_e": {"Ni": 0.28, "Co": 0.68, "Se": -0.58}, "mean_basin_volumes_Å3": {"Ni": 12.3, "Co": 12.9, "Se": 26.9}}, "ground_state": {"method": "r²SCAN", "program": "our DFT code", "energy_above_hull_meV_per_atom": 73, "magnetic_order": "antiferromagnetic"}, "notes_on_the_results": {"notes": ["The remaining notes are on the crystal's structure and ground state.", "In its magnetic order, a distortion strains the crystal by up to 2.1% and shifts atoms by up to 0.02 Å, which is averaged out in the structure that is given."]}, "run_times": {"this_property": ["Our DFT code, r²SCAN single point with Bader charges (16 atoms, 294 k-points, spin-polarised): 1.9 min on 16 vCPUs (AMD EPYC)."]}}